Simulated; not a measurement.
{"formula": "MgCu4Sb", "space_group": "F-43m", "property": "plasma frequency and Fermi velocity", "method": {"name": "r²SCAN", "program": "The DFT code and BoltzTraP2 26.3.1", "known_error": "In our tests on 28 metals, its plasma frequencies missed the measured ones by 13% in the median and were mostly too high, most of all in the magnets Fe and FeSn, at 1.7 and 2.6 times the measured."}, "notes": ["BoltzTraP2 interpolated the bands from 511 irreducible k-points. The sums over the Fermi surface are at 300 K, without spin–orbit coupling. The plasma frequency is Drude's, unscreened. All electrons are taken to have one mean free path λ, which isn't calculated. Correlations that make electrons heavier are left out."], "values": {"plasma_frequency_eV": 4.9, "rms_fermi_velocity_1e5_m_per_s": 6.43, "resistivity_times_mean_free_path_1e-16_ohm_m2": 14.5}, "structure": {"cell": {"a": 7.053}, "sites": [["Mg", "4a", 0, 0, 0], ["Cu", "16e", 0.6257, 0.6257, 0.6257], ["Sb", "4c", 0.25, 0.25, 0.25]], "relaxed_in": "r²SCAN", "starting_structure": "a calculated one from the Alexandria database"}, "ground_state": {"method": "r²SCAN", "program": "dft", "energy_above_hull_meV_per_atom": 122, "magnetic_order": "none"}, "notes_on_the_results": {"notes": ["On their own k-mesh, these sums have 0.32 states per eV and atom at the Fermi level."]}, "run_times": {"this_property": ["r²SCAN single point with band energies, 6 runs (6 atoms, 8×8×8 k-mesh): from 10 s (bands at 45 k-points) to 56 s (bands at 320 k-points) on 4 vCPUs (Intel Xeon), summing to 3.6 min.", "r²SCAN single point with band energies (6 atoms, 8×8×8 k-mesh, bands at 511 k-points): 14 s on 16 vCPUs (Intel Xeon).", "BoltzTraP2, band interpolation and Boltzmann transport, 4 runs (6 atoms, 2 bands): from 6 s (45 irreducible k-points) to 8 s (511 irreducible k-points) on 4 vCPUs (AMD EPYC), summing to 26 s.", "Together these used 20 vCPU-minutes."]}}